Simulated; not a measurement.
{"formula": "Ag2CdSiTe2Se2", "space_group": "Fmm2", "property": "Pockels effect", "method": {"name": "r²SCAN perturbation theory for χ⁽²⁾, the Raman tensors and the Born charges, and r²SCAN+rVV10 finite displacements for the vibrations at Γ, in a clamped cell at 0 K and at low optical frequency", "program": "The DFT code, with our own scripts for combining those by Veithen, Gonze and Ghosez's formula", "known_error": "The error of these figures isn't known, since our tests against measurement counted no such run."}, "notes": ["The values leave out spin–orbit coupling.", "The remaining notes are on the crystal's structure and ground state.", "r²SCAN+rVV10 puts Cu's and Ag's filled d levels too high, so such a compound's gap is typically 0.6 to 1.1 eV too narrow, and can close."], "caution": "Some of these results are doubtful; see the notes after them.", "values": {"largest_r_pm_per_V": null, "largest_n3r_pm_per_V": null, "largest_n3r_over_the_permittivity_along_the_field_pm_per_V": null}, "structure": {"cell": {"a": 8.439, "b": 8.712, "c": 12.215}, "sites": [["Ag", "8b", 0.25, 0.25, 0], ["Cd", "4a", 0, 0, 0.2311], ["Si", "4a", 0, 0, 0.7289], ["Te", "8c", 0, 0.2275, 0.8553], ["Se", "8d", 0.2205, 0, 0.6175]], "relaxed_in": "r²SCAN+rVV10", "starting_structure": "a calculated one from the Open Quantum Materials Database"}, "ground_state": {"method": "r²SCAN+rVV10", "program": "dft", "energy_above_hull_meV_per_atom": 70, "magnetic_order": "none"}, "notes_on_the_results": {"notes": ["This run failed a check, so its figures are only in these notes, as calculated, and aren't given as values. In r²SCAN+rVV10 the least direct gap is only 0.55 eV, under our limit of 0.7 eV, below which a response of third order depends strongly on the gap, and may not be converged.", "The electrons' response keeps r²SCAN's own gap, which is about 0.5 eV on its k-mesh, though a mesh can miss the band edges. The cell is clamped, as above its acoustic resonances, so the part that a piezoelectric strain adds is left out.", "r in pm/V, with its electrons' and its ions' parts in brackets, and x, y and z along a, b and c: r₄₂ = −5.68 (−5.37, −0.31), r₂₃ = −5.58 (−5.17, −0.41), r₁₃ = +2.64 (+0.69, +1.95), r₃₃ = −1.83 (−2.02, +0.19), r₅₁ = +1.39 (+0.67, +0.72), and symmetry gives the rest.", "The largest coefficient for any polarisation of the light and direction of the field is 6.91 pm/V, for light polarised at θ = 52° from z and φ = 90° from x, and a field at θ = 53° from z and φ = 90° from x. The clamped permittivity along that field is 11.1.", "Of that coefficient, taken as positive, the electrons give +6.55 pm/V and the ions +0.35. The ions' largest parts come from the vibrations at 168 cm⁻¹ (+0.53 pm/V, with its kinetic energy 65% on Se and 25% on Ag), 25 cm⁻¹ (−0.25 pm/V, with 39% on Ag, 28% on Te and 24% on Cd) and 163 cm⁻¹ (+0.18 pm/V, with 57% on Se, 27% on Te and 16% on Cd).", "The electrons' refractive index n at low frequency is 2.837 for light polarised along a, 2.939 along b and 2.885 along c. A field E changes the refractive index n by −n³rE/2.", "The product n³r reaches 172 pm/V, for about the same light and field as r.", "The ratio of n³r to the clamped permittivity along the field reaches 15.7 pm/V, for light polarised at θ = 57° from z and φ = 90° from x, and a field at θ = 40° from z and φ = 90° from x. There n is 2.922, the clamped permittivity is 10.8, and r is 6.76 pm/V, of which the electrons give +6.40 pm/V and the ions +0.36. The ions' largest parts come from the vibrations at 168 cm⁻¹ (+0.40 pm/V, with its kinetic energy 65% on Se and 25% on Ag) and 163 cm⁻¹ (+0.23 pm/V, with 57% on Se, 27% on Te and 16% on Cd)."]}, "run_times": {"this_property": ["r²SCAN DFPT Raman tensors and χ⁽²⁾ with their ground state (8 atoms, 4×4×4 k-mesh, 7×7×7 k-mesh for the density and further k-points of its own for the field's response): 13 min on 16 vCPUs (AMD EPYC).", "r²SCAN+rVV10 finite-difference Γ-point phonons with their ground state (8 atoms, 180 k-points): 2.2 min on 16 vCPUs (AMD EPYC).", "r²SCAN DFPT permittivity and Born charges with their ground state (8 atoms, 180 k-points, further k-points of its own for the field's response): 79 s on 16 vCPUs (AMD EPYC).", "Together these used 4.5 vCPU-hours."]}}